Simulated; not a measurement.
{"formula": "K5AgBr6", "space_group": "C2/m", "property": "spin–orbit splittings at the band edges", "method": {"name": "r²SCAN with spin–orbit coupling", "program": "dft", "known_error": "In our tests on 11 semiconductors with no atom heavier than tellurium, r²SCAN's split-off energies were typically 5% under the measured ones (in Carrier and Wei, arXiv:cond-mat/0403409), while its gaps are usually too narrow, and its spin splittings have had only one test against measurement (Sakano et al., arXiv:1205.3005)."}, "notes": ["The bands, and so the gap, were made self-consistent with spin–orbit coupling, with no atom moved.", "The crystal has an inversion, which with time reversal keeps every level twofold, so no band's spins are split.", "Coordinates of k are in the reciprocal axes of the conventional cell.", "The remaining notes are on the crystal's structure and ground state.", "r²SCAN+rVV10 puts Cu's and Ag's filled d levels too high, so such a compound's gap is typically 1 to 2 eV too narrow, and can close."], "structure": {"cell": {"a": 7.828, "b": 13.585, "c": 7.814, "beta": 109.52}, "sites": [["K", "2a", 0, 0, 0], ["K", "4g", 0, 0.3293, 0], ["K", "4h", 0, 0.1659, 0.5], ["Ag", "2d", 0, 0.5, 0.5], ["Br", "4i", 0.2712, 0, 0.7344], ["Br", "8j", 0.2355, 0.3435, 0.7372]], "relaxed_in": "r²SCAN+rVV10", "starting_structure": "a calculated one from the Alexandria database"}, "values": {"r²SCAN_gap_without_the_coupling_eV": 3.61, "r²SCAN_gap_with_the_coupling_eV": 3.59, "valence_top_at": "zone-boundary point k = (0, 0, 0.5)", "conduction_bottom_at": "Γ", "valence_spin_splitting_meV": 0, "valence_spin_splitting_coefficient_α_eV_Å": 0, "conduction_spin_splitting_meV": 0, "conduction_spin_splitting_coefficient_α_eV_Å": 0}, "ground_state": {"method": "r²SCAN+rVV10", "program": "dft", "energy_above_hull_meV_per_atom": 27, "magnetic_order": "none"}, "notes_on_the_results": {"notes": ["Without the coupling, neither edge is a threefold level that lies clear of the other bands, so no split-off energy is given."]}, "run_times": {"this_property": ["r²SCAN single point, 2 runs (12 atoms): 8 s (3×3×3 k-mesh) and 34 s (108 k-points) on 4 vCPUs (Intel Xeon).", "r²SCAN single point with band energies, 2 runs (12 atoms, 3×3×3 k-mesh): 4 s (bands at 43 k-points) and 10 s (bands at 80 k-points) on 16 vCPUs.", "r²SCAN+SOC single point with band energies (12 atoms, 3×3×3 k-mesh, with a search for the band edges over many further k-points): 6 s on 16 vCPUs (AMD EPYC).", "Together these used 8.1 vCPU-minutes."]}}